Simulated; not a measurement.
{"formula": "Zr3Ni2IrAl3", "space_group": "P-62m", "property": "orbital make-up of the electronic states", "method": {"name": "r²SCAN, with Löwdin's projections of the states", "program": "our DFT code", "known_error": "In our tests on 61 crystals, our DFT code and VASP agreed within 0.05 eV on a centre and 1 point on a share nine times in ten, but another choice of orbitals often changes a share by 10 to 60% of itself, and typically moves a centre by 0.1 eV, or by 0.3 for an early metal's d and 0.7 for a metal's p."}, "notes": ["Our DFT code projects the states on free atoms' orbitals, made orthogonal by Löwdin's method, and our own script averages over energy, so counts and shares are approximate.", "A shell's centre is the mean energy of the middle 80% of its filled states, over all its element's atoms, and its marks are the means around their 10% and 90% points. Its count includes its share of the bonds, so a formally empty shell has one too.", "Energies are from the Fermi level, and states are counted down to −12 eV, or −17 for Zr 4d and Al 3p. A shell may have gaps between its marks, so its centre is a mean and needn't be a level. Weight in a distant band can pull a mark far out, and the centre too.", "Densities of states are of both spins, and are converged to about 5%, except beside narrow peaks and in dips. Those at the Fermi level are averaged over about 0.1 eV, so beside a steep edge they take in its tail.", "The rest of the states lies in shells that aren't named, such as most elements' outer s, or in no orbital, as between the atoms. Most metals' empty p shells aren't projected on, so their neighbours' counts and shares take in part of that weight.", "These states are calculated without spin–orbit coupling, which would split Ir 5d."], "structure": {"cell": {"a": 6.817, "c": 3.686}, "sites": [["Zr", "3f", 0.4138, 0, 0], ["Ni", "2d", "1/3", "2/3", 0.5], ["Ir", "1a", 0, 0, 0], ["Al", "3g", 0.7446, 0, 0.5]], "relaxed_in": "r²SCAN", "starting_structure": "a calculated one from the Open Quantum Materials Database"}, "values": {"filled_shells": {"Zr 4d": {"electrons_per_atom": 3.0, "centre_eV": -2.26, "lower_mark_eV": -4.9, "upper_mark_eV": -0.4}, "Ni 3d": {"electrons_per_atom": 8.8, "centre_eV": -2.27, "lower_mark_eV": -3.1, "upper_mark_eV": -1.3}, "Ir 5d": {"electrons_per_atom": 8.1, "centre_eV": -3.27, "lower_mark_eV": -5.2, "upper_mark_eV": -1.4}, "Al 3p": {"electrons_per_atom": 2.4, "centre_eV": -3.0, "lower_mark_eV": -6.2, "upper_mark_eV": -0.4}}, "states_at_the_fermi_level_per_eV_per_atom": 0.65, "mean_states_per_eV_per_atom_in_ranges_from_the_fermi_level": {"−1.5 to 0 eV": 0.69, "−0.3 to 0 eV": 0.73, "0 to 0.3 eV": 0.63, "0 to 1.5 eV": 0.61}, "shares_at_the_fermi_level_percent": {"Zr 4d": 46, "Al 3p": 21, "Ni 3d": 15, "Ir 5d": 6, "the rest": 11}, "states_at_the_fermi_level_per_eV_per_atom_of_its_element": {"Zr 4d": 0.9, "Ni 3d": 0.44, "Ir 5d": 0.37, "Al 3p": 0.42}}, "ground_state": {"method": "r²SCAN", "program": "our DFT code", "energy_above_hull_meV_per_atom": 46, "magnetic_order": "none"}, "notes_on_the_results": {"notes": ["Within 1.5 eV of the Fermi level the density of states, per eV and atom and averaged over about 0.1 eV, is highest (1.14) at +1.30 eV. Within 1.5 eV of the Fermi level it is lowest (0.28) at +0.85 eV."]}, "run_times": {"this_property": ["Our DFT code, r²SCAN single point with density of states (9 atoms, 360 k-points, 2,178-point k-mesh for the density of states): 66 s on 4 vCPUs (AMD EPYC)."]}}